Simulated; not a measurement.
{"formula": "TaMo6", "space_group": "I4/mmm", "property": "relaxed structure and formation energy", "method": {"name": "r²SCAN", "program": "dft", "known_error": "On alloys and other crystals with few anions or none in our tests, it missed measured formation enthalpies by 0.05 eV per atom and volumes by 1.5% on average. Its competing phases and elements may have used one too. Put on one zero, their energies agreed within 0.13 meV per atom in nine of ten, but about one magnetic run in fifty ended in another state."}, "notes": ["A learned potential took the relaxation's first steps, and DFT finished it. No distortion of lower symmetry was looked for, except any that an order of spins or orbitals brings, so the crystal may be unstable against one.", "The values with spin–orbit coupling rest on a further run, with no atom moved. All the others leave it out.", "The hull is built from a list of measured and predicted phases of these elements, in the same method. Most of those were relaxed by a learned potential and then loosely by DFT, which in a few left the potential's cell as it was.", "In our tests the cohesive energies of 22 transition metals missed by 0.4 eV per atom on average, and a compound carries its elements' errors in proportion.", "The states at the Fermi level are averaged over about 0.1 eV.", "A label such as Mo1 counts that element's sites, in the structure's order.", "The formation energy is relative to bcc Ta and bcc Mo.", "Our list of phases has no other structure of this formula, so none was compared."], "structure": {"cell": {"a": 3.165, "c": 22.262}, "sites": [["Ta", "2a", 0, 0, 0], ["Mo", "4e", 0, 0, 0.1432], ["Mo", "4e", 0, 0, 0.2846], ["Mo", "4e", 0, 0, 0.4257]], "relaxed_in": "r²SCAN", "before_relaxation": {"source": "a calculated one from the Alexandria database", "space_group": "I4/mmm", "cell": {"a": 3.184, "c": 22.298}, "sites": [["Ta", "2a", 0, 0, 0], ["Mo", "4e", 0, 0, 0.1432], ["Mo", "4e", 0, 0, 0.2845], ["Mo", "4e", 0, 0, 0.4259]]}}, "values": {"formation_energy_eV_per_atom": -0.083, "energy_above_hull_meV_per_atom": 0, "cohesive_energy_eV_per_atom": 6.05, "band_gap_eV": 0.0, "states_at_fermi_level_per_eV_per_atom": 0.39, "unenhanced_sommerfeld_coefficient_mJ_per_K2_per_mol_of_atoms": 0.91, "density_g_per_cm3": 11.27, "volume_Å3_per_atom": 15.92, "magnetic_order": "none", "formation_energy_with_spin_orbit_eV_per_atom": -0.085, "band_gap_with_spin_orbit_eV": 0.0, "states_at_fermi_level_with_spin_orbit_per_eV_per_atom": 0.38, "dimensions_of_bonding": 3, "is_polar": false, "nearest_neighbours_Å": {"Mo–Mo": 2.71, "Ta–Mo": 2.78}, "neighbours": {"Ta": "10 Mo (8 at 2.78 and 2 at 3.19 Å) and 4 Ta at 3.16 Å", "Mo1": "13 Mo (8 at 2.71 to 2.76 and 5 at 3.15 to 3.16 Å) and 1 Ta at 3.19 Å", "Mo2": "14 Mo (8 at 2.72 to 2.76 and 6 at 3.14 to 3.16 Å)", "Mo3": "10 Mo (4 at 2.71 and 6 at 3.14 to 3.31 Å) and 4 Ta at 2.78 Å"}, "lowest_mixture_of_other_formulas": [{"formula": "Ta3Mo17", "space_group": "C2/m", "share_of_atoms": 0.918, "formation_energy_eV_per_atom": -0.086, "structure_is_from": "our own calculations"}, {"formula": "TaMo15", "space_group": "Pm-3m", "share_of_atoms": 0.082, "formation_energy_eV_per_atom": -0.037, "structure_is_by_analogy": true}], "energy_above_that_mixture_meV_per_atom": 0}, "notes_on_the_results": {"notes": ["The relaxed crystal is itself among the listed phases, one from Alexandria.", "No lower state came from starting with parallel spins."]}, "run_times": {"relaxation_and_ground_state": ["The learned potential PET-MAD, first guess at the structure, which DFT may not use (7 atoms): 21 s on 4 vCPUs (AMD EPYC).", "r²SCAN single point, 5 runs (7 atoms): from 7 s (288 k-points, light settings) to 14 s (1,024 k-points) on 4 vCPUs (AMD EPYC), summing to 50 s.", "r²SCAN relaxation (7 atoms, 324 k-points, 5 steps): 15 s on 4 vCPUs (AMD EPYC).", "r²SCAN single point with band energies (7 atoms, 400 k-points, bands at 198 k-points): 18 s on 4 vCPUs (AMD EPYC).", "r²SCAN single point with density of states (7 atoms, 243 k-points, 1,944-point k-mesh for the density of states): 12 s on 4 vCPUs (AMD EPYC).", "r²SCAN+SOC single point with density of states (7 atoms, 243 k-points, 1,944-point k-mesh for the density of states): 13 s on 16 vCPUs (AMD EPYC).", "Together these used 11 vCPU-minutes."]}}